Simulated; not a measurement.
{"fragment": "SiH2Cl", "formula": "SiH2Cl", "face": "hexagonal MoSi₂(10-11)", "about": "Part of a network of reactions for the thermal atomic layer deposition of MoSi2 on itself. The slab was cut from the crystal at rev-vdW-DF2's lattice (a = 4.612, c = 6.600 Å), and is 6.8 Å thick, with its lowest 45% of atoms held and Si outermost. In rev-vdW-DF2 it had the lowest surface energy, by only 0.7%, of 24 endings of 6 low-index faces that aren't polar, each in its smallest cell, at chemical potentials midway between those of the film's equilibria with its two neighbouring solids. In rev-vdW-DF2's tests of this slab with Cl, CO and an adatom, a finer k-mesh than the energies' moved an energy of adsorption by up to 0.02 eV (1.5%), a wider cell (where the site was the same) by 0.02 eV (1.3%), and more held layers by 0.03 eV (2.0%), where the percentages are of those energies' mean size. The solid MoSi2 of a cycle's reactions is the usual form, against which this one's static energy is +0.028 eV an atom in rev-vdW-DF2. The film is taken to be this form of the crystal, though it may grow in another, or be amorphous.", "method": "Plane-wave PAW DFT. rev-vdW-DF2 made the structures and vibrations, from starts that learned potentials proposed, and r²SCAN+rVV10, optB88-vdW and RPBE are single points on those structures. optB88-vdW is close kin to rev-vdW-DF2, so their agreement shows little, and RPBE has no dispersion, so it binds large fragments too weakly. A star marks what is adsorbed. Each fragment is alone in its cell on a clean face, where a film that grows is crowded and rough. Energies are electronic, with no zero-point energy unless they say so. The slab is Mo18Si42, with its lowest 27 atoms held, in a cell of 1.07 nm² by 22.5 Å, with a dipole correction. Its k-mesh is 2×2 shifted for structures and 3×3 for energies, which are extrapolated from a Gaussian smearing of 0.2 eV. Each energy had a search for lower electronic states. rev-vdW-DF2's also tested for a magnet, and the other methods have spin only where it found one. Free molecules and solids were relaxed in rev-vdW-DF2 too, in cells and meshes of their own, and each method has one cutoff for them and the slab. Atoms count as bonded within 1.22 times the sum of their covalent radii plus 0.1 Å, and hollows of different stacking aren't told apart. Wavenumbers are with the slab held still, so by the reduced mass the stretch of a bond to one of its atoms is too low, by up to about half where that atom is much the lighter.", "search": "The learned potential PET-MAD relaxed 40 starts, which were made by docking it at random sites. It then tried 16 changes to the lowest. Another learned potential relaxed 96 more starts. DFT relaxed 5 of the proposed structures. Its state came from none of those searches' starts, but from a second search or a saddle's descent.", "known_errors": ["Against 9 binding energies of H, O and small molecules on Ru, Rh and Ir, derived from measurements, the mean absolute error was 0.33 eV (29% of the mean size) in rev-vdW-DF2, 0.49 (43%) in r²SCAN+rVV10, 0.33 (29%) in optB88-vdW and 0.29 (25%) in RPBE. In rev-vdW-DF2, all of them were too strong. RPBE's error is mostly that of NH₃ and two alkanes, which it binds too weakly or not at all. In rev-vdW-DF2, 7 differences between them of over 0.2 eV (0.61 on average) were 25% off, and 100% had the right sign. So rev-vdW-DF2 missed our pass mark (0.2 eV and 25%, with differences under 50% off and 85% right in sign). Trends between faces are barely tested. No measured case had a halogen, a precursor or a large ligand, or was on Mo or a compound.", "A random 75 early fragments were searched again, about three times as hard and from another seed. In rev-vdW-DF2 that found a state over 0.1 eV lower (3% of a mean formation energy) in 6 of them, by at most 0.8 eV. The larger ones among them had had about 50 to 65 starts on PET-MAD, where later ones have 112."], "first_starts_that_became_something_else_on_PET-MAD": {"SiH2* + Cl*": 2, "SiHCl* + H*": 1, "SiH* + Cl* + H*": 1}, "formation_energy_eV": {"reaction": "SiH4(g) + HCl(g) → SiH2Cl* + 1.5 H2(g)", "rev-vdW-DF2": -1.59, "r²SCAN+rVV10": -1.61, "optB88-vdW": -1.43, "RPBE": -0.79, "range": "0.82 eV, 61% of their mean size (0.18 eV without RPBE)", "signs": "agree"}, "in_rev-vdW-DF2": {"bonded": "Si to 2 Mo and 1 Si; H to 1 Mo", "bonds_to_the_slab_Å": {"Si1–Mo(s)": [2.58, 2.59], "Si1–Si(s)": [2.73], "H3–Mo(s)": [1.79]}, "own_bonds_Å": {"Si1–H2": 1.5, "Si1–H3": 1.82, "Si1–Cl4": 2.17}, "bader_charge_e": -0.36, "bader_charges_e": {"Si1": 1.37, "H2": -0.63, "H3": -0.39, "Cl4": -0.71}, "work_function_eV": {"clean": 5.07, "with_it": 5.14}, "d_band_centre_of_the_bonded_atoms_when_clean_eV": -0.19, "largest_move_of_a_slab_atom_Å": 0.25, "wavenumbers_cm-1": "47 87 138 194 268 396 456 591 632 778 1625 2074", "poses_and_their_eV_above_it_on_the_structures_mesh": [["Si to 2 Mo and 1 Si; H to 1 Mo", 0.0], ["Si to 1 Si", 0.21]], "structure_Å": "Si1 0.00 0.00 0.71; H2 -0.97 -0.64 1.66; H3 -0.43 1.77 0.70; Cl4 1.45 0.59 2.20; Mo(s) 0.88 -1.01 -1.52; Mo(s) -0.54 1.78 -1.08; Si(s) 2.03 1.23 -0.64"}, "doubts": ["Some of these results are doubtful; see the notes after them."], "notes_on_the_results": {"doubts": ["It has a pose 0.18 eV lower in rev-vdW-DF2 that counts as broken, though its Si–H distance is only 2.19 Å, so its energy depends on where a bond is taken to end.", "In DFT 3 of its 5 starts didn't stay whole, and the lowest of those became SiHCl* + H*, so this minimum may be a high and short-lived one, whose energy is no guide to how strongly the face binds it."]}, "run_times": ["a search for a fragment's poses with the learned potential PET-MAD (64 atoms): 183 s on 16 vCPUs (Intel Xeon).", "relaxations with a learned potential, and not DFT (64 atoms): 10 s on one shared H100.", "rev-vdW-DF2 relaxation of a slab, 6 runs (60 to 64 atoms): 35 to 100 s each on 16 vCPUs (AMD EPYC, Intel Xeon).", "rev-vdW-DF2 single point on a slab, with a search for lower electronic states, 3 runs (60 to 64 atoms): 17 to 202 s each on 16 vCPUs (AMD EPYC).", "r²SCAN+rVV10 single point on a slab, with a search for lower electronic states, 2 runs (60 to 64 atoms): 60 to 61 s each on 16 vCPUs (AMD EPYC).", "optB88-vdW single point on a slab, with a search for lower electronic states, 2 runs (60 to 64 atoms): 48 to 101 s each on 16 vCPUs (Intel Xeon).", "RPBE single point on a slab, with a search for lower electronic states, 2 runs (60 to 64 atoms): 34 to 84 s each on 16 vCPUs (Intel Xeon).", "rev-vdW-DF2 force constants of an adsorbate by finite differences in the DFT code (64 atoms): 356 s on 16 vCPUs (AMD EPYC)."]}